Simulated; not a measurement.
{"formula": "Ca3Au2Sn4", "space_group": "C2/m", "property": "orbital make-up of the electronic states", "method": {"name": "r²SCAN, with Löwdin's projections of the states", "program": "our DFT code", "known_error": "In our tests on 61 crystals, our DFT code and VASP agreed within 0.05 eV on a centre and 1 point on a share nine times in ten, but another choice of orbitals often changes a share by 10 to 60% of itself, and typically moves a centre by 0.1 eV, or by 0.3 for an early metal's d and 0.7 for a metal's p."}, "notes": ["Our DFT code projects the states on free atoms' orbitals, made orthogonal by Löwdin's method, and our own script averages over energy, so counts and shares are approximate.", "A shell's centre is the mean energy of the middle 80% of its filled states, over all its element's atoms, and its marks are the means around their 10% and 90% points. Its count includes its share of the bonds, so a formally empty shell has one too.", "Energies are from the Fermi level, and states are counted down to −12 eV, or −17 for Sn 5s and Sn 5p. A shell may have gaps between its marks, so its centre is a mean and needn't be a level. Weight in a distant band can pull a mark far out, and the centre too.", "Densities of states are of both spins, and are converged to about 5%, except beside narrow peaks and in dips. Those at the Fermi level are averaged over about 0.1 eV, so beside a steep edge they take in its tail.", "The rest of the states lies in shells that aren't named, such as most elements' outer s, or in no orbital, as between the atoms. Most metals' empty p shells aren't projected on, so their neighbours' counts and shares take in part of that weight.", "The empty d shell of Ca is projected on for the shares, and not for the counts.", "The d shell of Ca is wide enough to take in part of the neighbours' states, so its weight at the Fermi level can be too high.", "These states are calculated without spin–orbit coupling, which would split Au 5d and Sn 5p."], "structure": {"cell": {"a": 11.304, "b": 4.852, "c": 9.102, "beta": 113.66}, "sites": [["Ca", "2a", 0, 0, 0], ["Ca", "4i", 0.3205, 0, 0.3588], ["Au", "4i", 0.4065, 0, 0.7288], ["Sn", "4i", 0.0202, 0, 0.3517], ["Sn", "4i", 0.2714, 0, 0.9214]], "relaxed_in": "r²SCAN", "starting_structure": "a calculated one from the Alexandria database"}, "values": {"filled_shells": {"Au 5d": {"electrons_per_atom": 9.7, "centre_eV": -5.25, "lower_mark_eV": -6.0, "upper_mark_eV": -4.3}, "Sn 5s": {"electrons_per_atom": 1.6, "centre_eV": -7.97, "lower_mark_eV": -10.1, "upper_mark_eV": -3.0}, "Sn 5p": {"electrons_per_atom": 3.3, "centre_eV": -3.26, "lower_mark_eV": -6.8, "upper_mark_eV": -1.0}}, "states_at_the_fermi_level_per_eV_per_atom": 0.39, "mean_states_per_eV_per_atom_in_ranges_from_the_fermi_level": {"−1.5 to 0 eV": 0.26, "−0.3 to 0 eV": 0.36, "0 to 0.3 eV": 0.5, "0 to 1.5 eV": 0.58}, "shares_at_the_fermi_level_percent": {"Sn 5p": 39, "Ca 3d": 28, "Sn 5s": 9, "Au 5d": 4, "the rest": 20}, "states_at_the_fermi_level_per_eV_per_atom_of_its_element": {"Ca 3d": 0.32, "Au 5d": 0.065, "Sn 5s": 0.08, "Sn 5p": 0.34}}, "ground_state": {"method": "r²SCAN", "program": "our DFT code", "energy_above_hull_meV_per_atom": 86, "magnetic_order": "none"}, "notes_on_the_results": {"notes": ["Within 1.5 eV of the Fermi level the density of states, per eV and atom and averaged over about 0.1 eV, is highest (0.72) at +1.40 eV. Within 1.5 eV of the Fermi level it is lowest (0.20) at −1.10 eV."]}, "run_times": {"this_property": ["Our DFT code, r²SCAN single point with density of states, 2 runs (9 atoms, 9×9×9 k-mesh, 16×16×16 k-mesh for the density of states): 92 s to 1.9 min each on 16 vCPUs (AMD EPYC).", "Of these, the runs added for the analysis of the shells (methods run: r²SCAN) used 25 vCPU-minutes.", "Of these, the runs added for the analysis of the Fermi level (methods run: r²SCAN) used 31 vCPU-minutes.", "A calculation may also rest on runs that weren't added for it."]}}